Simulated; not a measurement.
{"formula": "YSbSe3", "space_group": "P2_1/m", "property": "point defect", "of": {"defect": "Te on Sb's site"}, "method": {"name": "DD-RSH-CAM supercell at one k-point, with the atoms held where r²SCAN+rVV10 left them after a search in PBEsol, and corrected for its size", "program": "VASP 6.6.1, with our DFT code for the band gap and the permittivities, and pydefect 0.10.1 for the correction", "known_error": "Seventeen donors' levels were 0.19 eV from measured ones on average, but the six deeper than 0.1 eV were 0.4 off and the worst 1.7."}, "notes": ["Charges from +1 to −1 were calculated, in a supercell of 50 atoms whose images lie 10.9 Å apart. There, at one mean-value k-point, away from Γ, VASP relaxed twelve defect structures with PBEsol, and then, with r²SCAN+rVV10, the best at each charge that the defect held. A relaxation stops, often at its first step in the second functional, once it is predicted to gain under 4 meV more in the first or 8 meV in the second, and that gain is counted. One that runs out of steps may have up to 50 meV left. The size correction (after Kumagai and Oba) uses a static permittivity of 8 to 28 by axis.", "VASP then ran DD-RSH-CAM on four of the defect's structures and on the perfect cell, with the atoms held. Those are the states that were stable in r²SCAN or might become so, and the hybrid hasn't tested any other charge. The valence-band top is the perfect cell's highest level, moved by r²SCAN's step from its k-point to the true top, and the gap of 1.5 eV is DD-RSH-CAM's by our DFT code. These values leave out spin–orbit coupling, which narrows the ground state's gap by 0.05 eV. DD-RSH-CAM's share of exact exchange falls from 100% at short range to 12% at long range, which is the inverse of the crystal's electronic permittivity, and is half way between at 0.4 Å.", "Only the nearest neighbours are listed, so longer bonds may be left out.", "The remaining notes are on the crystal's structure and ground state.", "Without spin–orbit coupling, a narrow gap in r²SCAN+rVV10 of a compound of Sb, Te, Hg or Tl can be too wide as well as too narrow."], "values": {"host_band_gap_eV": 1.46, "stable_charges": [1, -1], "further_charges_may_be_stable": true, "transition_levels": [{"charges": "+1/-1", "above_valence_band_eV": 0.71, "below_conduction_band_eV": 0.75}]}, "structure": {"cell": {"a": 7.237, "b": 4.044, "c": 9.69, "beta": 90.37}, "sites": [["Y", "2e", 0.0745, 0.25, 0.1839], ["Sb", "2e", 0.4128, 0.25, 0.7979], ["Se", "2e", 0.1, 0.25, 0.6569], ["Se", "2e", 0.4211, 0.25, 0.3424], ["Se", "2e", 0.7718, 0.25, 0.9921]], "relaxed_in": "r²SCAN+rVV10", "starting_structure": "a calculated one from the Alexandria database"}, "ground_state": {"method": "r²SCAN+rVV10", "program": "our DFT code", "energy_above_hull_meV_per_atom": 30, "magnetic_order": "none"}, "notes_on_the_results": {"notes": ["As the Fermi level rises through the gap, the defect's charge goes from +1 to −1. (+1/−1) lies 0.71 eV above the valence-band top and 0.75 eV below the conduction-band bottom. It takes more than one electron at once, but there the charge 0 lies 0.09 eV higher, so near that a negative U isn't shown.", "Counting from the valence-band top, the study from r²SCAN+rVV10's energies, in HSE06's gap of 1.3 eV, has (+1/0) at 0.64 eV; (0/−1) at 0.66 eV. That puts (+1/0) 0.70 eV and (0/−1) 0.68 eV below HSE06's conduction-band bottom. That study's energy at a charge of 0 isn't plain r²SCAN's, whose self-interaction tends to spread a carrier. The trapped hole's energy is taken from its orbital, as calculated in the same structure without that carrier.", "At a charge of +1, it has 6 Se at 2.58 to 3.19 Å, where Sb had 6 Se at 2.64 to 3.20 Å. At a charge of −1, it has 3 Se at 2.66 to 2.82 Å, where Sb had 6 Se at 2.64 to 3.20 Å (of which 3 Se are now 3.81 to 3.85 Å away), and lies 1.0 Å off the site.", "With self-interaction taken out, the study in r²SCAN traps a hole 0.66 eV from the valence-band top, at a charge of 0. Methods can differ by half an eV or more on such a carrier, even on one structure."]}, "run_times": {"this_property": ["Our DFT code, r²SCAN DFPT permittivity and Born charges with their ground state (10 atoms, 96 k-points, further k-points of its own for the field's response): 2.0 min on 4 vCPUs (Intel Xeon 6975P-C).", "Our DFT code, RPA@r²SCAN dielectric matrix at one q-point with its ground state (10 atoms, 2 k-points, 1,183 empty bands, 150 eV screening cutoff): 18 s on 16 vCPUs (AMD EPYC).", "Our DFT code, DD-RSH-CAM single point (10 atoms, 72 k-points): 4.8 min on 16 vCPUs (AMD EPYC).", "Our DFT code, DD-RSH-CAM's screened stand-in single point with band energies (10 atoms, 72 k-points, bands at 3 k-points): 5.9 min on 16 vCPUs (Intel Xeon).", "Our DFT code, r²SCAN single point, 2 runs (10 atoms): 13 s (36 k-points) and 20 s (140 k-points) on 4 vCPUs (AMD EPYC).", "Our DFT code, r²SCAN single point with band energies (10 atoms, 36 k-points, bands at 86 k-points): 12 s on 16 vCPUs (AMD EPYC).", "Our DFT code, r²SCAN single point with band energies, 2 runs (10 atoms, 36 k-points): 12 s (bands at 22 k-points) and 22 s (bands at 29 k-points) on 4 vCPUs (AMD EPYC).", "Our DFT code, HSE06 single point with band energies (10 atoms, 72 k-points, bands at 3 k-points): 4.0 min on 16 vCPUs (Intel Xeon).", "Our DFT code, r²SCAN single point with band energies (10 atoms, 72 k-points, bands at 4 k-points): 11 s on 4 vCPUs (Intel Xeon 6975P-C).", "Our DFT code, r²SCAN DFPT Γ-point phonons, permittivity and Born charges with their ground state (10 atoms, 96 k-points, further k-points of its own for the field's response): 68 s on 16 vCPUs (AMD EPYC).", "pydefect, finite-size charge corrections, 18 runs: 1 to 4 s each on 4 vCPUs, summing to 40 s.", "Its runs, timed or not, include those on the perfect crystal, and the semilocal search for the defect's structures."]}}